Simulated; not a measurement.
{"series": "Responses to fields and strains: AlN with 8 Mg on cation sites and 8 X on cation sites, in a cell of 48 formula units, as a film at +3% strain", "what_changes": "the element X", "about": "These values are gathered from the members' own records, and the series may have further members that aren't given here. A pair of members is compared in the methods that have both. The methods disagree on it if two put it in opposite orders, each by more than any stated margin, and it's otherwise too close to tell if one is within that margin. Signs are counted likewise. A percentage is null where the mean size is within the margin. Agreement between methods doesn't show that they're right.", "quantities": [{"quantity": "the wurtzite phase's static permittivity along c", "methods_and_checks": ["DFT, for one domain at 0 K, from structures that the learned potential PET-MAD proposed. Each functional has its own relaxations. Against measurements, the static permittivity of stress-free cells in r²SCAN+rVV10 had errors of −35 to +15% (9 values) in AlN and its alloys."], "members": [{"member": "Ti", "r²SCAN+rVV10": 13.75, "r²SCAN": 13.6, "PBEsol": 15.17, "LDA": 15.2}, {"member": "Zr", "r²SCAN+rVV10": 15.3, "r²SCAN": 15.18, "PBEsol": 16.97, "LDA": 16.73}, {"member": "Hf", "r²SCAN+rVV10": 14.5, "r²SCAN": 14.32, "PBEsol": 16.02, "LDA": 15.86}, {"member": "Si", "r²SCAN+rVV10": 9.98, "r²SCAN": 9.98, "PBEsol": 10.79, "LDA": 10.51}], "agreement": {"margin": 0.05, "all methods": {"on_each_member's_sign": {"agree": 4, "disagree": 0}, "on_each_pair's_order": {"agree": 6, "disagree": 0}}, "r²SCAN against r²SCAN+rVV10": {"on_each_member's_sign": {"agree": 4, "disagree": 0}, "on_each_pair's_order": {"agree": 6, "disagree": 0}, "mean_difference": -0.113, "mean_absolute_difference_as_percent_of_the_mean_size": 0.8, "mean_absolute_difference_in_changes_between_members_as_percent_of_their_mean_size": 3.4}, "PBEsol against r²SCAN+rVV10": {"on_each_member's_sign": {"agree": 4, "disagree": 0}, "on_each_pair's_order": {"agree": 6, "disagree": 0}, "mean_difference": 1.35, "mean_absolute_difference_as_percent_of_the_mean_size": 10.1, "mean_absolute_difference_in_changes_between_members_as_percent_of_their_mean_size": 16.0}, "LDA against r²SCAN+rVV10": {"on_each_member's_sign": {"agree": 4, "disagree": 0}, "on_each_pair's_order": {"agree": 6, "disagree": 0}, "mean_difference": 1.19, "mean_absolute_difference_as_percent_of_the_mean_size": 8.9, "mean_absolute_difference_in_changes_between_members_as_percent_of_their_mean_size": 16.9}}}, {"quantity": "the wurtzite phase's e33, in C/m²", "methods_and_checks": ["DFT, for one domain at 0 K, from structures that the learned potential PET-MAD proposed. Each functional has its own relaxations. Against measurements, the constants e of stress-free cells in r²SCAN+rVV10 had errors of −13 to +24% (14 values) in AlN and its alloys."], "members": [{"member": "Ti", "r²SCAN+rVV10": 3.12, "r²SCAN": 2.97, "PBEsol": 3.37, "LDA": 3.67}, {"member": "Zr", "r²SCAN+rVV10": 3.41, "r²SCAN": 3.31, "PBEsol": 3.7, "LDA": 3.82}, {"member": "Hf", "r²SCAN+rVV10": 3.51, "r²SCAN": 3.4, "PBEsol": 3.76, "LDA": 3.91}, {"member": "Si", "r²SCAN+rVV10": 2.09, "r²SCAN": 2.02, "PBEsol": 2.2, "LDA": 2.28}], "agreement": {"margin": 0.015, "all methods": {"on_each_member's_sign": {"agree": 4, "disagree": 0}, "on_each_pair's_order": {"agree": 6, "disagree": 0}}, "r²SCAN against r²SCAN+rVV10": {"on_each_member's_sign": {"agree": 4, "disagree": 0}, "on_each_pair's_order": {"agree": 6, "disagree": 0}, "mean_difference": -0.107, "mean_absolute_difference_as_percent_of_the_mean_size": 3.5, "mean_absolute_difference_in_changes_between_members_as_percent_of_their_mean_size": 5.5}, "PBEsol against r²SCAN+rVV10": {"on_each_member's_sign": {"agree": 4, "disagree": 0}, "on_each_pair's_order": {"agree": 6, "disagree": 0}, "mean_difference": 0.225, "mean_absolute_difference_as_percent_of_the_mean_size": 7.4, "mean_absolute_difference_in_changes_between_members_as_percent_of_their_mean_size": 11.9}, "LDA against r²SCAN+rVV10": {"on_each_member's_sign": {"agree": 4, "disagree": 0}, "on_each_pair's_order": {"agree": 6, "disagree": 0}, "mean_difference": 0.387, "mean_absolute_difference_as_percent_of_the_mean_size": 12.8, "mean_absolute_difference_in_changes_between_members_as_percent_of_their_mean_size": 24.0}}}, {"quantity": "the wurtzite phase's d33 with its plane clamped, in pm/V", "methods_and_checks": ["DFT, for one domain at 0 K, from structures that the learned potential PET-MAD proposed. Each functional has its own relaxations. Against measurements, the constants d of stress-free cells in r²SCAN+rVV10 had errors of −22 to +28% (9 values) in AlN and its alloys."], "members": [{"member": "Ti", "r²SCAN+rVV10": 20.37, "r²SCAN": 18.48, "PBEsol": 26.54, "LDA": 30.73}, {"member": "Zr", "r²SCAN+rVV10": 21.3, "r²SCAN": 20.37, "PBEsol": 27.58, "LDA": 27.63}, {"member": "Hf", "r²SCAN+rVV10": 23.07, "r²SCAN": 21.89, "PBEsol": 29.12, "LDA": 29.41}, {"member": "Si", "r²SCAN+rVV10": 7.91, "r²SCAN": 7.61, "PBEsol": 9.24, "LDA": 9.21}], "agreement": {"margin": 0.05, "all methods": {"on_each_member's_sign": {"agree": 4, "disagree": 0}, "on_each_pair's_order": {"agree": 4, "disagree": 2}}, "r²SCAN against r²SCAN+rVV10": {"on_each_member's_sign": {"agree": 4, "disagree": 0}, "on_each_pair's_order": {"agree": 6, "disagree": 0}, "mean_difference": -1.07, "mean_absolute_difference_as_percent_of_the_mean_size": 5.9, "mean_absolute_difference_in_changes_between_members_as_percent_of_their_mean_size": 10.8}, "PBEsol against r²SCAN+rVV10": {"on_each_member's_sign": {"agree": 4, "disagree": 0}, "on_each_pair's_order": {"agree": 6, "disagree": 0}, "mean_difference": 4.96, "mean_absolute_difference_as_percent_of_the_mean_size": 27.3, "mean_absolute_difference_in_changes_between_members_as_percent_of_their_mean_size": 32.3}, "LDA against r²SCAN+rVV10": {"on_each_member's_sign": {"agree": 4, "disagree": 0}, "on_each_pair's_order": {"agree": 4, "disagree": 2}, "mean_difference": 6.08, "mean_absolute_difference_as_percent_of_the_mean_size": 33.5, "mean_absolute_difference_in_changes_between_members_as_percent_of_their_mean_size": 58.6}}}, {"quantity": "the wurtzite phase's thickness coupling kt², in %", "methods_and_checks": ["DFT, for one domain at 0 K, from structures that the learned potential PET-MAD proposed. Each functional has its own relaxations. Against measurements, the coupling of stress-free cells in r²SCAN+rVV10 had errors of −4 to +94% (7 values) in AlN and its alloys."], "members": [{"member": "Ti", "r²SCAN+rVV10": 34.3, "r²SCAN": 31.3, "PBEsol": 40.0, "LDA": 45.6}, {"member": "Zr", "r²SCAN+rVV10": 34.9, "r²SCAN": 33.4, "PBEsol": 40.4, "LDA": 41.6}, {"member": "Hf", "r²SCAN+rVV10": 38.7, "r²SCAN": 37.0, "PBEsol": 43.6, "LDA": 45.0}, {"member": "Si", "r²SCAN+rVV10": 15.8, "r²SCAN": 14.8, "PBEsol": 17.5, "LDA": 18.4}], "agreement": {"margin": 0.15, "all methods": {"on_each_member's_sign": {"agree": 4, "disagree": 0}, "on_each_pair's_order": {"agree": 4, "disagree": 2}}, "r²SCAN against r²SCAN+rVV10": {"on_each_member's_sign": {"agree": 4, "disagree": 0}, "on_each_pair's_order": {"agree": 6, "disagree": 0}, "mean_difference": -1.8, "mean_absolute_difference_as_percent_of_the_mean_size": 5.8, "mean_absolute_difference_in_changes_between_members_as_percent_of_their_mean_size": 8.9}, "PBEsol against r²SCAN+rVV10": {"on_each_member's_sign": {"agree": 4, "disagree": 0}, "on_each_pair's_order": {"agree": 6, "disagree": 0}, "mean_difference": 4.45, "mean_absolute_difference_as_percent_of_the_mean_size": 14.4, "mean_absolute_difference_in_changes_between_members_as_percent_of_their_mean_size": 18.2}, "LDA against r²SCAN+rVV10": {"on_each_member's_sign": {"agree": 4, "disagree": 0}, "on_each_pair's_order": {"agree": 4, "disagree": 2}, "mean_difference": 6.73, "mean_absolute_difference_as_percent_of_the_mean_size": 21.7, "mean_absolute_difference_in_changes_between_members_as_percent_of_their_mean_size": 38.2}}}, {"quantity": "the wurtzite phase's C33, in GPa", "methods_and_checks": ["DFT, for one domain at 0 K, from structures that the learned potential PET-MAD proposed. Each functional has its own relaxations. Against measurements, the stiffness of stress-free cells in r²SCAN+rVV10 had errors of −16 to +14% (19 values) in AlN and its alloys."], "members": [{"member": "Ti", "r²SCAN+rVV10": 153.0, "r²SCAN": 161.0, "PBEsol": 127.0, "LDA": 119.0}, {"member": "Zr", "r²SCAN+rVV10": 160.0, "r²SCAN": 162.0, "PBEsol": 134.0, "LDA": 138.0}, {"member": "Hf", "r²SCAN+rVV10": 152.0, "r²SCAN": 155.0, "PBEsol": 129.0, "LDA": 133.0}, {"member": "Si", "r²SCAN+rVV10": 264.0, "r²SCAN": 266.0, "PBEsol": 238.0, "LDA": 248.0}], "agreement": {"margin": 1.5, "all methods": {"on_each_member's_sign": {"agree": 4, "disagree": 0}, "on_each_pair's_order": {"agree": 4, "disagree": 1, "too_close_to_tell": 1}}, "r²SCAN against r²SCAN+rVV10": {"on_each_member's_sign": {"agree": 4, "disagree": 0}, "on_each_pair's_order": {"agree": 4, "disagree": 0, "too_close_to_tell": 2}, "mean_difference": 3.75, "mean_absolute_difference_as_percent_of_the_mean_size": 2.1, "mean_absolute_difference_in_changes_between_members_as_percent_of_their_mean_size": 5.5}, "PBEsol against r²SCAN+rVV10": {"on_each_member's_sign": {"agree": 4, "disagree": 0}, "on_each_pair's_order": {"agree": 5, "disagree": 0, "too_close_to_tell": 1}, "mean_difference": -25.2, "mean_absolute_difference_as_percent_of_the_mean_size": 13.9, "mean_absolute_difference_in_changes_between_members_as_percent_of_their_mean_size": 2.6}, "LDA against r²SCAN+rVV10": {"on_each_member's_sign": {"agree": 4, "disagree": 0}, "on_each_pair's_order": {"agree": 5, "disagree": 0, "too_close_to_tell": 1}, "mean_difference": -22.8, "mean_absolute_difference_as_percent_of_the_mean_size": 12.5, "mean_absolute_difference_in_changes_between_members_as_percent_of_their_mean_size": 16.6}}}]}